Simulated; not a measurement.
{"material": "amorphous SiO₂/largely crystalline HfO₂ with an oxide layer of 75% B and 25% Ba", "family": "dipole layers between amorphous silica and largely crystalline hafnia", "design": {"dopant": "B", "codopant": "Ba", "share": 25}, "added_cations_1e14_per_cm2": {"B": 5.44, "Ba": 1.81}, "method": "Learned potentials made this structure. NEP89 quenched the two films, and PET-MAD relaxed them, and then, with every mass set to 25 u, melted the middle of the stack at 5000 K, held it at 3200 K for 4.5 ps, cooled it to 1400 K in 9 ps and then to 100 K, and relaxed it. r²SCAN at 500 eV (PAW, Γ point, dipole correction) then relaxed it for up to 12 steps, towards 0.12 eV/Å. Atoms tagged 0 stayed where the potentials put them, and those tagged 2 moved as one body. The undoped stacks' and crystalline oxides' values were calculated beforehand in the DFT code, with the same PAW files. A threshold shift is the vacuum step of a blank, which is the same stack with a layer of HfO₂, less this stack's.", "check_against_measurements": "This method missed its check: for six elements, differences between mean shifts were 0.32 V off, where 0.25 was allowed and predicting no change gives 0.44. That supports a large change's direction, and not its size. The other quantities are unchecked. No measured shift was compared for B. No measured shift was compared for Ba.", "limits": "There is no silicon channel, gate metal or fixed charge, and the layer was put at the interface by hand. The potentials have no explicit long-range electrostatics. PET-MAD's energies favour large dipoles more than r²SCAN's do, so it probably exaggerates differences between layers. The slab's free faces can set its gap. The melt's height is fixed by an assumed volume for each oxide, which the added thickness mostly repeats.", "note": "This is one small glass. Its step scatters from glass to glass by 0.6 to 1.2 V, depending on the layer, so only the mean of many is a prediction. A state's shares are as the DFT code divides it among the atoms, and another division would give other shares.", "zero_of_the_shifts": "The blank only adds HfO₂ to HfO₂, which should shift nothing, yet its vacuum step lies 0.26 ± 0.05 V from that of the stack with no layer, for an unknown cause. So the zero of these shifts is unsure by about that much, and those from the blank were mostly more negative than the measured ones.", "threshold_shift_of_all_cells_V": {"mean": -0.662, "standard_error": 0.083, "cells": 128, "mean_from_the_stack_with_no_layer": -0.397}, "r2SCAN": {"vacuum_step_hafnia_less_silica_eV": 1.407, "slab_gap_eV": 3.839, "highest_filled_state_shares": {"Si": 0.0, "O": 0.95, "Hf": 0.05, "B": 0.0, "Ba": 0.0}, "lowest_empty_state_shares": {"Si": 0.28, "O": 0.71, "Hf": 0.0, "B": 0.0, "Ba": 0.01}, "threshold_shift_V": -1.804, "largest_force_left_eV_per_angstrom": 0.107, "dopants": {"B": {"effective_coordination_number": 3.1, "oxygen_bond_angstrom": 1.387, "share_of_its_oxygens_on_Si": 0.35, "share_of_its_oxygens_on_Hf": 0.59}, "Ba": {"effective_coordination_number": 7.55, "oxygen_bond_angstrom": 2.828, "share_of_its_oxygens_on_Si": 0.47, "share_of_its_oxygens_on_Hf": 0.53}}, "Si_O_Si_bridges": 44, "oxygens_on_one_Si": 9, "O_O_bonds": 0}, "structure_from_the_learned_potentials": {"cell_angstrom": [10.5, 10.5, 30.0], "elements": "Si O O Si Si Si Si O O Si Si O Si O O O O O O Si O O Si O O O O Si O Si O Si O O O O O O Si O O O Si O Si O Si Si O Si O Si Si O O Si O O O O O O O Si O Si O O O O O O O O O O Hf O O O O O O Hf Hf O Hf Hf Hf Hf O Hf O O Hf Hf Hf O O O O O O Hf Hf O O O O O O O Hf O O Hf O O O O O Hf O Hf O O O O O O O Hf O Hf O Hf Hf O O O Hf O Hf Hf B B B O O O O O O Ba B O Ba O B O O O B", "tags": "1110011111001010100011011001101010001010101110000111001010011011011101011112112112111111121112112111212211211121221112212111221212211211211122111111111111111111111", "positions_angstrom": [[9.734, 8.679, 16.084], [4.068, 4.167, 10.854], [3.301, 5.027, 13.104], [3.596, 3.694, 6.682], [5.059, 10.08, 8.502], [8.547, 4.734, 11.831], [0.366, 6.141, 14.826], [1.381, 9.055, 13.711], [10.276, 2.691, 15.077], [1.197, 7.879, 12.622], [6.963, 6.134, 8.269], [6.933, 4.547, 8.56], [0.451, 10.118, 11.191], [4.485, 0.013, 5.292], [4.949, 6.389, 11.453], [4.47, 0.942, 7.806], [9.516, 5.378, 15.146], [0.477, 1.61, 7.949], [4.698, 9.013, 7.354], [1.615, 8.083, 7.141], [2.822, 7.556, 12.362], [10.344, 5.942, 9.362], [4.222, 6.594, 6.635], [10.148, 4.595, 11.43], [7.839, 3.637, 10.831], [10.227, 4.294, 7.291], [6.672, 10.283, 8.668], [5.554, 9.621, 12.746], [2.059, 5.712, 10.826], [5.058, 1.201, 6.289], [7.454, 1.973, 14.375], [3.952, 9.093, 5.89], [10.163, 0.048, 9.842], [4.401, 7.62, 5.354], [2.312, 8.982, 5.932], [0.42, 6.954, 7.068], [0.414, 6.633, 13.248], [8.428, 6.353, 7.567], [4.227, 3.095, 9.668], [5.656, 6.439, 7.377], [0.408, 8.481, 11.343], [4.059, 3.789, 8.23], [3.541, 0.337, 10.812], [3.386, 1.806, 10.164], [7.183, 3.236, 9.433], [4.502, 2.638, 5.838], [7.608, 0.792, 7.77], [0.862, 3.185, 7.766], [8.03, 2.126, 8.641], [6.429, 7.041, 11.148], [10.092, 9.18, 17.603], [0.755, 4.94, 10.248], [9.959, 5.845, 7.808], [2.048, 3.235, 6.666], [9.745, 9.888, 15.008], [10.395, 0.1, 8.203], [6.727, 7.104, 9.555], [1.39, 3.783, 9.193], [3.802, 5.15, 6.034], [4.225, 9.752, 9.819], [4.664, 0.331, 12.027], [8.996, 0.065, 7.34], [0.304, 7.524, 15.698], [3.507, 5.547, 11.596], [0.916, 9.347, 7.942], [0.504, 10.397, 14.069], [5.764, 2.56, 9.845], [6.35, 8.562, 11.792], [6.688, 1.162, 6.454], [0.94, 8.38, 20.279], [2.917, 7.122, 7.55], [7.711, 6.161, 11.675], [3.702, 10.3, 20.62], [9.599, 2.499, 19.603], [9.187, 9.9, 20.039], [6.782, 0.243, 24.708], [5.212, 5.248, 17.087], [10.499, 5.556, 19.688], [8.712, 6.019, 23.068], [1.482, 0.848, 14.849], [1.606, 3.418, 20.024], [9.976, 3.979, 22.327], [5.904, 9.609, 18.655], [10.21, 7.612, 19.059], [8.631, 3.573, 15.144], [3.377, 8.378, 18.159], [4.529, 8.622, 19.884], [5.758, 5.327, 20.048], [0.236, 2.353, 21.335], [5.31, 5.819, 23.578], [9.117, 7.429, 20.87], [5.623, 2.197, 21.712], [2.818, 3.314, 17.623], [3.623, 9.41, 23.536], [7.163, 10.327, 19.931], [10.354, 5.914, 21.781], [7.649, 7.597, 22.362], [6.445, 1.751, 19.862], [3.639, 5.075, 19.909], [4.108, 4.85, 15.275], [6.694, 4.82, 24.552], [1.424, 6.917, 18.114], [0.414, 7.52, 22.832], [5.542, 9.862, 23.518], [1.842, 4.841, 18.535], [6.473, 8.54, 20.871], [7.456, 2.686, 22.618], [6.279, 6.056, 21.853], [3.945, 2.41, 20.596], [3.768, 7.537, 21.339], [2.034, 2.482, 22.453], [1.18, 1.26, 17.614], [2.786, 0.554, 22.281], [6.108, 7.89, 23.688], [5.638, 3.932, 18.484], [6.251, 1.989, 17.736], [3.43, 6.953, 14.586], [6.428, 0.275, 21.901], [4.668, 4.106, 22.555], [0.346, 4.062, 17.448], [3.556, 6.551, 24.08], [2.955, 4.091, 21.524], [5.433, 3.267, 16.093], [9.044, 4.292, 18.605], [8.591, 9.276, 22.979], [9.935, 0.811, 22.423], [7.668, 4.699, 19.939], [8.947, 2.406, 24.658], [6.51, 10.376, 13.789], [1.883, 5.645, 22.046], [4.503, 1.297, 23.104], [9.998, 0.685, 18.648], [3.331, 2.613, 14.995], [8.224, 0.935, 23.539], [5.585, 6.676, 18.692], [10.283, 9.259, 21.751], [8.348, 4.062, 23.753], [8.064, 0.79, 18.153], [1.166, 0.823, 20.242], [6.394, 0.67, 16.042], [2.506, 7.678, 22.836], [1.501, 9.609, 22.584], [2.839, 1.712, 18.992], [1.498, 2.517, 16.028], [3.569, 7.771, 13.537], [4.22, 3.456, 15.485], [2.74, 7.233, 17.865], [4.412, 1.225, 17.952], [6.786, 6.199, 16.304], [4.49, 8.775, 13.639], [10.41, 0.314, 12.564], [8.734, 6.368, 17.778], [8.072, 4.204, 13.255], [5.374, 8.869, 16.341], [3.06, 5.523, 14.466], [2.053, 10.423, 11.155], [5.637, 2.994, 12.838], [7.984, 3.411, 17.09], [6.837, 0.855, 14.793], [1.732, 5.243, 15.013], [3.356, 6.093, 17.377], [8.218, 8.032, 16.127], [7.946, 6.798, 16.743]]}, "structure_after_r2SCAN": {"cell_angstrom": [10.5, 10.5, 30.0], "elements": "Si O O Si Si Si Si O O Si Si O Si O O O O O O Si O O Si O O O O Si O Si O Si O O O O O O Si O O O Si O Si O Si Si O Si O Si Si O O Si O O O O O O O Si O Si O O O O O O O O O O Hf O O O O O O Hf Hf O Hf Hf Hf Hf O Hf O O Hf Hf Hf O O O O O O Hf Hf O O O O O O O Hf O O Hf O O O O O Hf O Hf O O O O O O O Hf O Hf O Hf Hf O O O Hf O Hf Hf B B B O O O O O O Ba B O Ba O B O O O B", "tags": "1110011111001010100011011001101010001010101110000111001010011011011101011112112112111111121112112111212211211121221112212111221212211211211122111111111111111111111", "positions_angstrom": [[10.014, 8.368, 16.125], [4.112, 4.195, 10.811], [3.518, 4.853, 13.102], [3.596, 3.694, 6.682], [5.059, 10.08, 8.502], [8.607, 4.697, 11.863], [0.645, 5.902, 14.815], [1.587, 8.844, 13.646], [10.475, 2.446, 15.092], [1.368, 7.67, 12.575], [6.963, 6.134, 8.269], [6.933, 4.547, 8.56], [0.535, 9.964, 11.191], [4.485, 0.013, 5.292], [5.089, 6.314, 11.473], [4.47, 0.942, 7.806], [9.816, 5.118, 15.151], [0.477, 1.61, 7.949], [4.698, 9.013, 7.354], [1.615, 8.083, 7.141], [3.018, 7.294, 12.38], [10.382, 5.93, 9.355], [4.222, 6.594, 6.635], [10.189, 4.536, 11.411], [7.854, 3.644, 10.836], [10.227, 4.294, 7.291], [6.672, 10.283, 8.668], [5.621, 9.564, 12.734], [2.094, 5.667, 10.87], [5.058, 1.201, 6.289], [7.62, 1.838, 14.308], [3.952, 9.093, 5.89], [10.227, -0.039, 9.857], [4.401, 7.62, 5.354], [2.312, 8.982, 5.932], [0.42, 6.954, 7.068], [0.619, 6.424, 13.233], [8.428, 6.353, 7.567], [4.252, 3.096, 9.677], [5.656, 6.439, 7.377], [0.625, 8.312, 11.277], [4.059, 3.789, 8.23], [3.585, 0.328, 10.833], [3.426, 1.797, 10.185], [7.192, 3.242, 9.445], [4.502, 2.638, 5.838], [7.608, 0.792, 7.77], [0.862, 3.185, 7.766], [8.03, 2.126, 8.641], [6.526, 7.005, 11.158], [10.415, 8.823, 17.635], [0.789, 4.929, 10.26], [9.959, 5.845, 7.808], [2.048, 3.235, 6.666], [9.975, 9.585, 15.056], [10.395, 0.1, 8.203], [6.78, 7.092, 9.556], [1.39, 3.783, 9.193], [3.802, 5.15, 6.034], [4.228, 9.741, 9.809], [4.718, 0.274, 12.03], [8.996, 0.065, 7.34], [0.623, 7.272, 15.691], [3.585, 5.547, 11.642], [0.916, 9.347, 7.942], [0.668, 10.144, 14.071], [5.784, 2.543, 9.824], [6.426, 8.537, 11.754], [6.688, 1.162, 6.454], [1.302, 7.968, 20.292], [2.917, 7.122, 7.55], [7.823, 6.15, 11.684], [4.091, 9.841, 20.663], [9.97, 2.112, 19.624], [9.554, 9.481, 20.06], [7.16, -0.192, 24.724], [5.552, 4.897, 17.12], [10.858, 5.151, 19.695], [9.09, 5.584, 23.084], [1.663, 0.612, 14.797], [1.962, 3.014, 20.043], [10.354, 3.544, 22.342], [6.278, 9.192, 18.662], [10.551, 7.23, 19.083], [8.848, 3.354, 15.148], [3.722, 7.988, 18.202], [4.915, 8.185, 19.922], [6.111, 4.91, 20.084], [0.605, 1.931, 21.364], [5.687, 5.384, 23.593], [9.492, 7.0, 20.893], [5.99, 1.767, 21.741], [3.153, 2.95, 17.63], [4.0, 8.976, 23.552], [7.529, 9.91, 19.947], [10.73, 5.483, 21.807], [8.026, 7.162, 22.378], [6.788, 1.332, 19.881], [3.995, 4.634, 19.917], [4.411, 4.587, 15.243], [7.072, 4.386, 24.567], [1.751, 6.545, 18.11], [0.792, 7.085, 22.848], [5.92, 9.427, 23.533], [2.208, 4.468, 18.582], [6.842, 8.112, 20.884], [7.834, 2.251, 22.634], [6.67, 5.618, 21.872], [4.293, 1.958, 20.614], [4.165, 7.066, 21.355], [2.412, 2.047, 22.468], [1.493, 0.895, 17.595], [3.164, 0.119, 22.296], [6.485, 7.455, 23.704], [5.979, 3.549, 18.492], [6.594, 1.634, 17.791], [3.756, 6.746, 14.599], [6.805, -0.16, 21.916], [5.046, 3.671, 22.57], [0.708, 3.684, 17.448], [3.933, 6.116, 24.096], [3.326, 3.649, 21.551], [5.663, 2.947, 16.108], [9.41, 3.899, 18.634], [8.968, 8.842, 22.995], [10.312, 0.376, 22.439], [8.02, 4.274, 19.945], [9.324, 1.971, 24.673], [6.605, 10.282, 13.755], [2.26, 5.21, 22.061], [4.88, 0.862, 23.12], [10.354, 0.29, 18.681], [3.531, 2.377, 15.016], [8.602, 0.5, 23.554], [5.932, 6.267, 18.73], [10.655, 8.832, 21.791], [8.726, 3.627, 23.769], [8.425, 0.418, 18.192], [1.543, 0.424, 20.225], [6.8, 0.411, 16.04], [2.883, 7.243, 22.851], [1.878, 9.174, 22.6], [3.174, 1.34, 18.986], [1.713, 2.224, 16.068], [3.773, 7.591, 13.57], [4.446, 3.186, 15.526], [3.072, 6.856, 17.887], [4.759, 0.826, 17.954], [7.146, 5.791, 16.313], [4.578, 8.686, 13.617], [10.463, 0.038, 12.602], [9.081, 5.993, 17.795], [8.187, 4.146, 13.287], [5.618, 8.659, 16.359], [3.349, 5.306, 14.485], [2.105, 10.398, 11.175], [5.73, 2.981, 12.904], [8.308, 3.078, 17.102], [7.062, 0.701, 14.763], [2.026, 5.053, 15.012], [3.697, 5.716, 17.412], [8.521, 7.679, 16.174], [8.283, 6.425, 16.769]]}, "run_times": ["melt and quench of 2 cells with the learned potential PET-MAD, 64 runs (163 atoms): 2,264 to 5,945 s each on 4 vCPUs (AMD EPYC, Intel Xeon).", "r²SCAN relaxation, 128 runs (163 atoms): 100 to 1,123 s each on 16 vCPUs (AMD EPYC, Intel Xeon).", "HSE06 single point, 4 runs (163 atoms): 363 to 443 s each on 16 vCPUs (AMD EPYC)."]}